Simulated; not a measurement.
{"material": "amorphous As₂₂Se₇₈", "nominal_atomic_percent": {"As": 22.0, "Se": 78.0}, "how_its_cells_were_made": "A learned potential (a NEP) cooled 6 melts of about 100 atoms (starting temperature 1200 K) at 0.7 K/ps, under 0.3 GPa, and another, PET-MAD, annealed them. VASP, in r²SCAN+rVV10 without spin, then relaxed each glass's atoms and volume at 0 K. The melts were cooled under a load, which was chosen to bring six trial glasses near their measured densities. So fast a quench leaves more disorder than a real glass has, and the composition may really crystallise or unmix.", "cells": 6, "density": {"method": "The volume that VASP's r²SCAN+rVV10 gave after the learned potential's quench.", "known_error": "It was about 4% under the measured density in 32 chalcogenide glasses and films.", "g_per_cm3": 4.29}, "thermal_conductivity": {"method": "Calculated by the harmonic theory of Allen and Feldman, in r²SCAN+rVV10 without spin, by our plane-wave PAW DFT code. That relaxed each cell's atoms again at its volume, to 0.003 eV/Å, and found its force constants by perturbation theory, at 300 eV and Γ. They were interpolated to 4×4×4 wavevectors, with the long-ranged forces of the Born charges. A mode's diffusivity sums its couplings to the others by the heat flux, and we gave that sum's delta function a Gaussian's standard deviation of 0.36 meV, which is four spacings of the lower half of the modes. The modes have Bose–Einstein statistics, and the structure is frozen at every temperature. Anharmonicity, the long free paths of sound waves, any electrons' heat and a film's interfaces are left out.", "known_error": "It usually reads low, and it failed its check on changes. For about 35 chalcogenide glasses and films at room temperature, it gave a median of about 0.75 of the measured value, and 0.6 to 1.15 for eight in ten. Most bulk selenides read about 0.7, as did Ge₂Sb₂Te₅, the best-measured film, while one laboratory's films and two Te-rich glasses mostly read high. It followed the changes among bulk Ge–Ga–Se glasses, but among like tellurides it did worse than assuming none. Other temperatures are unchecked, and many such glasses soften or crystallise below 600 K.", "numerical_tests": "In tests on about ten chalcogenide cells, another k-point moved the value at 300 K by up to 4%, and the recommended 500 eV by about 1% at most. Leaving out the Born charges' forces lowered it by 2 to 6%. VASP's force constants, with our own sum, gave 7% more in one cell. Twice the atoms moved GeSe₂'s by −1 ± 3%.", "at_300_k_w_per_m_k": 0.136, "its_standard_error_over_the_cells": 0.002, "by_cell_at_300_k_w_per_m_k": {"1": 0.143, "2": 0.135, "3": 0.13, "4": 0.142, "5": 0.139, "6": 0.129}, "thermal_diffusivity_at_300_k_mm2_per_s": 0.104, "by_temperature_w_per_m_k": {"100 K": 0.124, "150 K": 0.131, "200 K": 0.134, "250 K": 0.135, "300 K": 0.136, "400 K": 0.137, "500 K": 0.138, "600 K": 0.138}}, "minimum_thermal_conductivity": {"method": "Cahill and Pohl's formula, for comparison, with the speeds of sound from Voigt's averages of VASP's r²SCAN+rVV10 elastic constants. For those a learned potential proposed how the ions follow a strain.", "known_error": "It reads high. For about 35 chalcogenides, the value at 300 K was a median 1.3 times the measured one, and 1.1 to 2.1 for eight in ten. Such cells' Young's moduli average about 14% under the measured ones, so the speeds are probably a little low.", "longitudinal_and_transverse_speeds_km_per_s": [2.01, 1.06], "at_300_k_w_per_m_k": 0.23, "at_high_temperature_w_per_m_k": 0.24}, "thermodynamics": {"method": "Our harmonic sums over the same r²SCAN+rVV10 modes of our DFT code, at constant volume.", "known_error": "They weren't checked against measurements. They leave out anharmonicity, expansion, the glass transition and the configurational entropy.", "heat_capacity_j_per_g_k": {"100 K": 0.228, "150 K": 0.268, "200 K": 0.288, "250 K": 0.298, "300 K": 0.304, "400 K": 0.311, "500 K": 0.314, "600 K": 0.316}, "vibrational_entropy_at_300_k_j_per_k_and_mole_of_atoms": 43.4, "zero_point_energy_mev_per_atom": 25.2}, "vibrations": {"method": "Our sums over the same harmonic r²SCAN+rVV10 modes and Allen–Feldman diffusivities of our DFT code, with the cells pooled. A participation ratio is 1 where all atoms share a mode's energy equally.", "known_error": "They weren't checked against measurements. In four cells of various glasses, VASP's wavenumbers agreed within about 5 cm⁻¹ (root mean square). So small a cell describes the lowest band poorly, and overstates a localised mode's participation ratio.", "columns": ["per cent of the modes", "their mean diffusivity in mm²/s", "per cent of the conductivity at 300 K", "their mean participation ratio at Γ", "per cent of the infrared intensity at Γ, by the Born charges of every cell"], "by_wavenumber_per_cm": {"0 to 20": [3.8, 0.368, 14.2, 0.46, 0.2], "20 to 40": [10.8, 0.246, 26.6, 0.51, 1.1], "40 to 60": [11.9, 0.174, 20.7, 0.48, 2.1], "60 to 80": [10.1, 0.129, 13.0, 0.44, 3.0], "80 to 100": [9.6, 0.1, 9.5, 0.39, 3.9], "100 to 120": [8.6, 0.069, 5.9, 0.33, 3.8], "120 to 140": [6.4, 0.032, 2.0, 0.2, 2.4], "140 to 160": [1.9, 0.01, 0.2, 0.09, 1.0], "160 to 180": [0.2, 0.012, 0.0, 0.04, 2.5], "180 to 200": [1.1, 0.012, 0.1, 0.05, 6.9], "200 to 220": [5.7, 0.024, 1.3, 0.13, 26.9], "220 to 240": [9.5, 0.03, 2.6, 0.21, 23.6], "240 to 260": [10.0, 0.027, 2.4, 0.21, 12.3], "260 to 280": [8.7, 0.017, 1.3, 0.14, 7.9], "280 to 300": [1.5, 0.004, 0.1, 0.05, 1.7], "300 to 320": [0.1, 0.001, 0.0, 0.02, 0.7]}}, "dielectric_response": {"method": "Perturbation theory in r²SCAN+rVV10 by our DFT code, on one shifted k-point, with the ions' part from the harmonic modes at Γ. One soft mode can dominate that part in a cell, so these are medians over every cell.", "known_error": "These weren't checked against measurements, and defect levels in a quenched cell's gap can inflate them. In 99 chalcogenide cells the electronic constant was a median 6% above that of a method in VASP, and the static one 9%. In cell 3, the program warned that the k-points may be too few for this response.", "electronic_dielectric_constant": 7.78, "static_dielectric_constant": 10.3, "mean_born_charges_e": {"As": 1.73, "Se": -0.49}}, "run_times": ["r²SCAN+rVV10 relaxation, perturbation theory with a field and Allen–Feldman sums in our DFT code, 6 runs (100 atoms): 1,078 to 1,286 s each on 16 vCPUs (AMD EPYC)."]}